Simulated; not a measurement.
{"formula": "Ba3ZnTa2O9", "space_group": "P-3m1", "property": "Bader charges", "method": {"name": "r²SCAN, with Bader's analysis of the density", "program": "our DFT code", "known_error": "In our tests on over 100 crystals, our DFT code's and VASP's mean charges of an element differed by 0.01 e in the median, and by about 0.3 e at most, in perchlorates, where our DFT code's match a calculation with all the electrons."}, "notes": ["Sites are numbered by element in the order of the structure's list, and are given only where an element's atoms differ by 0.05 e or more.", "A Bader charge is not an oxidation state: in a salt it's usually smaller, and in an alloy it also counts how the atoms share the space.", "Our own script averages the atoms' charges, and gives any maximum of the density on a bond between two like atoms of a non-metal or metalloid to those atoms.", "The values leave out spin–orbit coupling.", "The remaining notes are on the crystal's structure and ground state.", "In a wide-gap oxide of Ti, V, Nb, Ta, Mo or W, the gap in r²SCAN is typically 0 to 15% below the measured edge of absorption, by our tests.", "With spin–orbit coupling a gap in r²SCAN is usually too narrow, so it needn't be nearer the real one than the gap without."], "structure": {"cell": {"a": 5.784, "c": 7.115}, "sites": [["Ba", "1a", 0, 0, 0], ["Ba", "2d", "1/3", "2/3", 0.3384], ["Zn", "1b", 0, 0, 0.5], ["Ta", "2d", "1/3", "2/3", 0.8245], ["O", "3e", 0.5, 0, 0], ["O", "6i", 0.1724, 0.8276, 0.6765]], "relaxed_in": "r²SCAN", "starting_structure": "a calculated one from the Materials Project"}, "values": {"mean_charges_e": {"Ba": 1.59, "Zn": 1.4, "Ta": 2.95, "O": -1.34}, "charges_of_unlike_sites_e": {"O1": -1.38, "O2": -1.32}, "mean_basin_volumes_Å3": {"Ba": 21.4, "Zn": 8.8, "Ta": 9.0, "O": 12.8}}, "ground_state": {"method": "r²SCAN", "program": "our DFT code", "energy_above_hull_meV_per_atom": 0, "magnetic_order": "none"}, "run_times": {"this_property": ["Our DFT code, r²SCAN single point with Bader charges (15 atoms, 243 k-points): 26 s on 4 vCPUs (AMD EPYC)."]}}